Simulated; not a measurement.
{"formula": "Ti2SnS4", "space_group": "C2/m", "property": "band gap", "method": {"name": "HSE06, without phonons or spin–orbit coupling, but for the values that name the coupling", "program": "dft", "known_error": "In our tests HSE06 closed several narrow gaps, of up to 0.3 eV, and an optical one of 0.75 eV. A zero can also be false where the real crystal has a lower symmetry."}, "notes": ["The calculation keeps the crystal's symmetry, so it could miss a gap that needs orbitals or charges to order, or atoms to pair."], "structure": {"cell": {"a": 15.456, "b": 3.415, "c": 5.973, "beta": 110.14}, "sites": [["Ti", "4i", 0.2531, 0, 0.2499], ["Sn", "2a", 0, 0, 0], ["S", "4i", 0.1497, 0, 0.8298], ["S", "4i", 0.3478, 0, 0.6716]], "relaxed_in": "r²SCAN", "starting_structure": "a calculated one from the Open Quantum Materials Database"}, "values": {"band_gap_eV": 0.0, "band_gap_with_spin_orbit_eV": 0.0}, "ground_state": {"method": "r²SCAN", "program": "dft", "energy_above_hull_meV_per_atom": 64, "band_gap_eV": 0.0, "band_gap_with_spin_orbit_eV": 0.0, "magnetic_order": "none"}, "notes_on_the_results": {"notes": ["When HSE06 is made self-consistent with spin–orbit coupling, there is still no gap."]}, "run_times": {"this_property": ["HSE06 single point with band energies (7 atoms, 135 k-points, bands at 11 k-points): 25 s on 16 vCPUs (AMD EPYC).", "HSE06 single point (7 atoms, 135 k-points): 21 s on 16 vCPUs (AMD EPYC).", "r²SCAN+SOC single point with band energies (7 atoms, 200 k-points, with a search for the band edges over many further k-points): 13 s on 16 vCPUs (AMD EPYC).", "HSE06+SOC single point with band energies (7 atoms, 135 k-points, bands at 5 k-points): 2.9 min on 16 vCPUs (AMD EPYC).", "Together these used 62 vCPU-minutes."]}}